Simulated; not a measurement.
{"material": "Pm-3m FeNi₃(100) on P4₂/mnm MoO₂(001)", "family": "joints between two conductors", "design": {"substrate": "MoO2 P4_2/mnm", "film": "FeNi3", "fit": 1}, "method": "One abrupt interface between two stoichiometric slabs in vacuum, at 0 K, with the film strained to the substrate. Indices are on the axes of each space group's standard setting. Each crystal was relaxed beforehand in r²SCAN+rVV10 in VASP. The learned potential PET-MAD ranked its faces and endings, and with D3 chose the arrangement, and but for magnetic metals and some other magnets set the film's thinning and inner displacements and each slab's far face, which DFT holds as they are. r²SCAN+rVV10 in our DFT code (PAW, 480 eV, dipole correction) relaxed up to 6 Å on each side of the interface, and the same atoms of each slab alone, for up to three pairs of endings. The values are those of the pair with the highest work of separation less the cost of its two cuts, which is the potential's less what the bare slabs gain in DFT.", "check_against_measurements": {"summary": "The works were compared with published values for 30 pairs. The 6 pairs of solid elements, whose values rest on estimated surface energies, were 0.27 J/m² off (root mean square), but the 24 of a metal on a carbide, nitride or boride, mostly measured as liquid drops and then raised by 28% (the median by which the solid metals' calculated surface energies exceed their liquids' measured surface tensions), were 1.3 J/m² too high on average, and their differences hardly beat predicting none (1.15 against 1.26 J/m²). The work functions of 41 faces, nearly all of elements, were 0.31 eV off, and 0.11 eV too low on average. Works between other compounds, and the distance, are unchecked. About a fifth of the library was added after this comparison: most of its magnets, ordered alloys and semimetals, every crystal of over 24 atoms, and those with Pr, Nd or a noble gas.", "properties": {"work of separation": {"bar": "missed, with an error in a change of 1.18 J/m², against a bar of 0.45 and 1.44 for predicting no change", "least_change_taken_as_resolved": "1.45 J/m²"}, "contact potential": {"bar": "missed, with an error in a change of 0.41 eV, against a bar of 0.30 and 0.82 for predicting no change", "least_change_taken_as_resolved": "0.45 eV"}}}, "warnings": ["MoO₂ is taken to have no magnetic order, and so has no spin here, whether or not r²SCAN would give it a moment.", "Nothing tests how far the two crystals would react in time, or whether this interface could be grown. Other faces, endings or oxygen contents can give very different values."], "substrate": {"formula": "MoO2", "space_group": "P4_2/mnm", "lattice_lengths_A": [4.912, 4.912, 2.706], "face": "(001)", "cells_in_the_ending": 1, "outer_planes_before_relaxing": "MoO₂, MoO₂ at 1.4 Å, MoO₂ at 2.7 Å", "on_the_relaxed_bare_face": "each element's outermost atom lies at a depth of 0.0 Å for O and 0.2 Å for Mo", "bare_work_function_eV": 4.28}, "film": {"formula": "FeNi3", "space_group": "Pm-3m", "lattice_lengths_A": [3.505, 3.505, 3.505], "face": "(100)", "cells_in_the_ending": 1, "outer_planes_before_relaxing": "FeNi, Ni₂ at 1.8 Å", "on_the_relaxed_bare_face": "each element's outermost atom lies at a depth of 0.0 Å for Fe and 0.1 Å for Ni", "note": "The lattice lengths are the unstrained crystal's, and the bare levels the strained film's.", "bare_work_function_eV": 4.88}, "fit": "2 cells of FeNi₃(100) on 1 of MoO₂(001), with [01-1] along [100], in 24.1 Å² and 59 atoms; the film is strained by −0.9% and −0.9% in the plane and +1.0% along its normal", "values": {"work_of_separation_J_per_m2": 2.87, "shortest_distance_across_A": 1.89, "contact_potential_eV": 0.6}, "standard_errors": {}, "definitions": {"work_of_separation_J_per_m2": "The energy to part the interface into two relaxed slabs, with the film still strained.", "shortest_distance_across_A": "The shortest distance between an atom of the substrate and one of the film.", "contact_potential_eV": "The film's work function less the substrate's, on the bare faces that join."}, "search": ["the learned potential PET-MAD, with D3's dispersion, relaxed 32 placings of 2 pairs of endings, and has a work of separation of 4.04 J/m² for this one", "MoO₂ ends, before relaxing and in one cell of its face, in MoO₂, MoO₂ at 1.4 Å, MoO₂ at 2.7 Å", "FeNi₃ ends, before relaxing and in one cell of its face, in FeNi, Ni₂ at 1.8 Å", "the potential has no spin, and was given Cr in place of Fe", "in the search, ferromagnetic FeNi₃ kept its bulk's structure throughout"], "other_endings": ["in the same DFT with FeNi₃ ending in Ni₂, FeNi at 1.8 Å, which ranks 0.12 J/m² behind: contact potential +0.54 eV and work of separation 2.75 J/m², with a bare work function of 4.82 eV for FeNi₃ and Ni–O nearest across (its joined cell's furthest atom, of Mo, moved 0.13 Å)"], "bonding": "shortest distance across 1.89 Å (Fe–O, the film's atom first); contacts within 1.17 times their covalent radii and 0.7 Å of both atoms' shortest: Fe–O 8.3 per nm² at 1.89 Å, Ni–Mo 8.3 per nm² at 2.64 Å", "structure": {"cell_A": [[4.912, 0.0, 0.0], [0.0, 4.912, 0.0], [0.0, 0.0, 38.4]], "symbols": "Mo O O Mo O O Mo O O Mo O O Mo O O Mo O O Mo O O Mo O O Mo O O Ni Ni Fe Ni Ni Ni Fe Ni Ni Ni Fe Ni Ni Ni Fe Ni Ni Ni Fe Ni Ni Ni Fe Ni Ni Ni Fe Ni Ni Ni Fe Ni", "substrate_atoms": 27, "positions_from_the_learned_potential_A": [[4.91, 4.91, 6.9], [3.61, 3.61, 6.65], [1.31, 1.31, 6.66], [2.45, 2.45, 8.01], [3.82, 1.09, 8.06], [1.09, 3.82, 8.05], [0.0, 4.91, 9.35], [3.54, 3.53, 9.34], [1.38, 1.38, 9.34], [2.46, 2.45, 10.57], [3.85, 1.06, 10.75], [1.06, 3.85, 10.75], [0.0, 0.0, 12.16], [3.53, 3.53, 12.16], [1.38, 1.38, 12.16], [2.46, 2.46, 13.59], [3.82, 1.1, 13.46], [1.09, 3.82, 13.46], [0.0, 4.91, 14.68], [3.55, 3.55, 14.85], [1.37, 1.36, 14.85], [2.46, 2.45, 16.11], [3.88, 1.04, 16.19], [1.04, 3.88, 16.19], [0.0, 0.0, 17.58], [3.49, 3.49, 17.55], [1.43, 1.43, 17.55], [2.45, 4.91, 31.75], [4.91, 4.91, 31.75], [1.23, 1.23, 29.98], [1.23, 3.68, 29.98], [2.45, 4.91, 28.21], [4.91, 4.91, 28.21], [1.23, 1.23, 26.44], [1.23, 3.68, 26.44], [2.45, 4.91, 24.67], [4.91, 4.91, 24.67], [1.23, 1.23, 22.9], [1.23, 3.68, 22.9], [2.45, 4.91, 21.13], [4.91, 4.91, 21.13], [1.23, 1.23, 19.36], [1.23, 3.68, 19.36], [4.91, 2.45, 31.75], [2.45, 2.45, 31.75], [3.68, 3.68, 29.98], [3.68, 1.23, 29.98], [4.91, 2.45, 28.21], [2.45, 2.45, 28.21], [3.68, 3.68, 26.44], [3.68, 1.23, 26.44], [4.91, 2.45, 24.67], [2.45, 2.45, 24.67], [3.68, 3.68, 22.9], [3.68, 1.23, 22.9], [4.91, 2.45, 21.13], [2.45, 2.45, 21.13], [3.68, 3.68, 19.36], [3.68, 1.23, 19.36]], "relaxed_positions_A": [[4.91, 4.91, 6.9], [3.61, 3.61, 6.65], [1.31, 1.31, 6.66], [2.45, 2.45, 8.01], [3.82, 1.09, 8.06], [1.09, 3.82, 8.05], [0.0, 4.91, 9.35], [3.54, 3.53, 9.34], [1.38, 1.38, 9.34], [2.46, 2.45, 10.57], [3.85, 1.06, 10.75], [1.06, 3.85, 10.75], [0.0, 0.0, 12.16], [3.53, 3.53, 12.16], [1.38, 1.38, 12.16], [2.46, 2.46, 13.57], [3.82, 1.09, 13.46], [1.09, 3.82, 13.46], [0.0, 4.91, 14.71], [3.55, 3.55, 14.83], [1.36, 1.36, 14.83], [2.46, 2.46, 16.08], [3.86, 1.05, 16.15], [1.05, 3.86, 16.15], [-0.0, -0.0, 17.53], [3.52, 3.52, 17.46], [1.39, 1.39, 17.45], [2.46, 4.91, 31.83], [4.91, 4.91, 31.83], [1.23, 1.23, 30.06], [1.23, 3.68, 30.06], [2.46, 4.91, 28.3], [4.91, 4.91, 28.3], [1.23, 1.23, 26.53], [1.23, 3.68, 26.53], [2.46, 4.91, 24.76], [4.91, 4.91, 24.76], [1.23, 1.22, 22.98], [1.23, 3.68, 23.0], [2.46, 4.91, 21.23], [4.91, 4.91, 21.25], [1.31, 1.31, 19.35], [1.17, 3.73, 19.58], [4.91, 2.45, 31.83], [2.46, 2.45, 31.83], [3.68, 3.68, 30.06], [3.68, 1.23, 30.06], [4.91, 2.45, 28.3], [2.46, 2.45, 28.3], [3.68, 3.68, 26.53], [3.68, 1.23, 26.53], [4.91, 2.45, 24.76], [2.46, 2.45, 24.76], [3.68, 3.68, 22.98], [3.68, 1.23, 23.0], [4.91, 2.45, 21.23], [2.46, 2.45, 21.23], [3.6, 3.6, 19.35], [3.74, 1.17, 19.58]], "largest_force_eV_per_A": 0.055}, "run_times": ["structure search with the learned potential PET-MAD and D3 (59 atoms): 169 s on 16 vCPUs (AMD EPYC).", "r²SCAN+rVV10 relaxation of a slab in our DFT code, 5 runs (27 to 59 atoms): 26 to 1,109 s each on 16 vCPUs (AMD EPYC, Intel Xeon).", "r²SCAN+rVV10 single point of a slab in our DFT code, 5 runs (27 to 59 atoms): 17 to 1,421 s each on 16 vCPUs (AMD EPYC, Intel Xeon)."]}